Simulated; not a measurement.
{"formula": "C6H3ClF3NO", "space_group": "P2_1/c", "property": "electric field gradients and quadrupole couplings", "method": {"name": "r²SCAN+rVV10", "program": "dft", "known_error": "In our tests on 74 crystals, 83 quadrupole couplings of various elements lay typically 10% from the measured ones, and within 25% four times in five, though small ones can be far off."}, "notes": ["The gradients are for atoms at rest. Vzz is the tensor's principal value of largest size. A coupling is the size of eQVzz/h, for the isotope's tabulated quadrupole moment Q (Stone, IAEA, INDC(NDS)-0833, 2021). A site's number counts its element's sites in the structure's order.", "Our tests had no ²H, and no ¹⁴N in a molecule. Where water or a CH₃, NH₃ or NH₄ group turns, a measured coupling is an average, and can be far smaller.", "The remaining notes are on the crystal's structure and ground state.", "In a crystal of molecules, the gap in r²SCAN+rVV10 was typically 35 to 45% narrower than by G₀W₀ in our tests."], "caution": "Some of these results are doubtful; see the notes after them.", "values": {"sites": {"C1": {"Vzz_1e21_V_per_m2": 2.44, "asymmetry": 0.95}, "C2": {"Vzz_1e21_V_per_m2": 3.0, "asymmetry": 0.77}, "C3": {"Vzz_1e21_V_per_m2": -3.14, "asymmetry": 0.81}, "C4": {"Vzz_1e21_V_per_m2": 3.33, "asymmetry": 0.19}, "C5": {"Vzz_1e21_V_per_m2": -0.92, "asymmetry": 0.37}, "C6": {"Vzz_1e21_V_per_m2": -3.93, "asymmetry": 0.05}, "H1": {"Vzz_1e21_V_per_m2": 2.75, "asymmetry": 0.13, "isotope": "2H", "quadrupole_coupling_size_MHz": 0.19, "highest_NQR_line_MHz": 0.149}, "H2": {"Vzz_1e21_V_per_m2": 2.84, "asymmetry": 0.07, "isotope": "2H", "quadrupole_coupling_size_MHz": 0.197, "highest_NQR_line_MHz": 0.151}, "H3": {"Vzz_1e21_V_per_m2": 2.83, "asymmetry": 0.05, "isotope": "2H", "quadrupole_coupling_size_MHz": 0.195, "highest_NQR_line_MHz": 0.149}, "O": {"Vzz_1e21_V_per_m2": -13.5, "asymmetry": 0.57, "isotope": "17O", "quadrupole_coupling_size_MHz": 8.34, "highest_NQR_line_MHz": 2.37}, "N": {"Vzz_1e21_V_per_m2": -3.7, "asymmetry": 0.81, "isotope": "14N", "quadrupole_coupling_size_MHz": 1.83, "highest_NQR_line_MHz": 1.74}, "Cl": {"Vzz_1e21_V_per_m2": 36.4, "asymmetry": 0.13, "Vzz_axis": "along b (towards a neighbouring C)", "isotope": "35Cl", "quadrupole_coupling_size_MHz": 71.9, "highest_NQR_line_MHz": 36.0}, "F1": {"Vzz_1e21_V_per_m2": 27.3, "asymmetry": 0.02}, "F2": {"Vzz_1e21_V_per_m2": 27.2, "asymmetry": 0.06}, "F3": {"Vzz_1e21_V_per_m2": 27.2, "asymmetry": 0.04}}}, "structure": {"cell": {"a": 10.637, "b": 8.342, "c": 7.792, "beta": 101.7}, "sites": [["C", "4e", 0.0925, 0.1161, 0.3733], ["C", "4e", 0.1954, 0.1961, 0.4914], ["C", "4e", 0.2001, 0.6328, 0.9731], ["C", "4e", 0.2925, 0.1134, 0.5955], ["C", "4e", 0.2953, 0.5554, 0.0867], ["C", "4e", 0.4033, 0.6459, 0.1953], ["H", "4e", 0.0374, 0.615, 0.7885], ["H", "4e", 0.1945, 0.7613, 0.9561], ["H", "4e", 0.367, 0.1773, 0.6847], ["O", "4e", 0.0006, 0.6817, 0.2211], ["N", "4e", 0.1049, 0.5487, 0.8729], ["Cl", "4e", 0.1886, 0.0981, 0.9941], ["F", "4e", 0.3787, 0.696, 0.7001], ["F", "4e", 0.4313, 0.5934, 0.3621], ["F", "4e", 0.4865, 0.1313, 0.366]], "relaxed_in": "r²SCAN+rVV10", "starting_structure": "a measured one from the Crystallography Open Database"}, "ground_state": {"method": "r²SCAN+rVV10", "program": "dft", "energy_above_hull_meV_per_atom": 199, "magnetic_order": "none"}, "notes_on_the_results": {"notes": ["Among the atoms of Cl, Vzz lies along 2 different directions.", "By Löwdin's projections, Cl's p orbital along the axis of Vzz holds 1.26 electrons, and the two across it 1.93 each on average. These counts move charge from anions to cations, so they compare only between sites with like neighbours, and to about 0.03 electron. In our tests such counts followed large changes of a gradient, but not always those of about 10%.", "Where the asymmetry is near 1, Vzz's sign and axis say little.", "The remaining notes are on the crystal's structure and ground state.", "Its volume ends 6% smaller than in the measured structure from which it began. The calculation leaves out thermal and zero-point expansion."]}, "run_times": {"this_property": ["r²SCAN+rVV10 single point with electric field gradients (60 atoms, 60 k-points): 26 s on 16 vCPUs (Intel Xeon).", "r²SCAN+rVV10 single point (60 atoms, 60 k-points): 36 s on 16 vCPUs (Intel Xeon).", "Together these used 17 vCPU-minutes."]}}